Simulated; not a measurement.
{"formula": "Ca2Pt4P3", "space_group": "I-4m2", "property": "surface energy and work function", "of": {"face": "(1 1 4)", "termination": "Pt, with P at 0.18 Å beneath it as cut"}, "method": {"name": "r²SCAN on a slab", "program": "dft", "known_error": "In our r²SCAN tests, work functions were 0.2 eV too low on average and up to 0.7 (37 faces of 16 crystals), and five elements' mean surface energies within 21% of measurement; compounds' are untested."}, "notes": ["The surface stress is rough: in our test on one face of a metal, it went from 0.8 to 1.9 N/m with the mesh and the thickness.", "The cut breaks 12.4 Ca–Pt (3.16 to 3.20 Å), 9.3 Ca–P (3.08 to 3.09 Å), 9.3 Pt–P (2.31 to 2.49 Å) and 3.1 Pt–Pt (2.90 Å) bonds per nm², for the two new faces together.", "The slab is bare and stoichiometric. A learned potential (PET-OMat) chose its cut and starting positions, from which r²SCAN relaxed it. A reconstruction may have been missed, and no other thickness was tried.", "The values leave out spin–orbit coupling."], "values": {"surface_energy_J_per_m2": 0.91, "work_function_eV": 4.17, "tensile_surface_stress_averaged_over_directions_N_per_m": 1.0, "outer_atoms_move_out_from_slab_middle_A": {"Pt": -0.21}}, "structure": {"cell": {"a": 4.106, "c": 19.044}, "sites": [["Ca", "4e", 0, 0, 0.1292], ["Pt", "4e", 0, 0, 0.306], ["Pt", "4f", 0, 0.5, 0.5], ["P", "2c", 0, 0.5, 0.25], ["P", "4e", 0, 0, 0.4258]], "relaxed_in": "r²SCAN", "starting_structure": "a calculated one, made by putting other elements into a structure from the Materials Project or the Crystallography Open Database and relaxing it with the learned potential PET-OMat", "slab": {"atoms": 45, "thickness_A": 12.4, "surface_cell": {"a": 5.81, "b": 11.52, "gamma": 75.4}}}, "ground_state": {"method": "r²SCAN", "program": "dft", "energy_above_hull_meV_per_atom": 12, "magnetic_order": "none"}, "run_times": {"this_property": ["The learned potential PET-OMat, first guess at the structure, which DFT may not use (9 atoms): 8 s on 4 vCPUs (AMD EPYC).", "The learned potential PET-OMat, screening and relaxations of candidate slabs, 3 runs (at most 112 atoms): from 48 s (1 face) to 3.1 min (12 faces) on 16 vCPUs (AMD EPYC), summing to 4.8 min.", "r²SCAN relaxation in a fixed cell, 4 runs (cell with vacuum): from 1.7 min (27 atoms, 36 k-points, 7 steps) to 7.5 min (45 atoms, 28 k-points, 6 steps) on 16 vCPUs (Intel Xeon), summing to 14 min.", "r²SCAN single point, 8 runs: from 54 s (9 atoms, 1,428 k-points) to 3.3 min (54 atoms, 42 k-points, cell with vacuum) on 16 vCPUs (Intel Xeon), summing to 16 min.", "Together these used 9.3 vCPU-hours.", "These runs were for 4 cuts of its faces together."]}}